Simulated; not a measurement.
{"formula": "AgBS2", "space_group": "P2_1", "property": "effective masses", "method": {"name": "r²SCAN without spin–orbit coupling or phonons, as the bare bands' conductivity masses, averaged over each edge's carriers at 300 K", "program": "The DFT code and BoltzTraP2 26.3.1", "known_error": "In our tests against HSE06 with spin–orbit coupling, r²SCAN's mean masses were 8% off for the electrons of 12 semiconductors and 13% off for the holes of nine, which were mostly too light."}, "notes": ["A carrier's mass is the harmonic mean over directions.", "The distance to the next band is the least at one k-point, among the states within 0.1 eV of the edge.", "Coordinates of k are in the reciprocal axes of the conventional cell.", "The remaining notes are on the crystal's structure and ground state.", "r²SCAN puts Cu's and Ag's filled d levels too high, so such a compound's gap is typically 0.6 to 1.1 eV too narrow, and can close."], "values": {"electron_mass_mₑ": 1.8, "electron_masses_by_direction_mₑ": {"at 25° from [10−1]": 1.3, "along b": 1.9, "at 6° from [101]": 2.7}, "electron_density_of_states_mass_mₑ": 4.1, "effective_density_of_conduction_states_at_300_K_per_cm3": 2.1e+20, "conduction_bottom_at": "near k = (0.04, 0.26, −0.45)", "distance_to_the_next_conduction_band_eV": 0.45, "hole_mass_mₑ": 1.8, "hole_masses_by_direction_mₑ": {"along b": 1.3, "at 19° from the normal to the bc plane": 2.0, "at 19° from c": 2.4}, "hole_density_of_states_mass_mₑ": 3.5, "effective_density_of_valence_states_at_300_K_per_cm3": 1.6e+20, "valence_top_at": "near k = (0, 0.45, 0.5)", "distance_to_the_next_valence_band_eV": 0.0}, "structure": {"cell": {"a": 4.269, "b": 4.854, "c": 7.511, "beta": 100.23}, "sites": [["Ag", "2a", 0.1778, 0, 0.1153], ["B", "2a", 0.102, 0.1016, 0.6133], ["S", "2a", 0.1599, 0.2962, 0.407], ["S", "2a", 0.2931, 0.2141, 0.8305]], "relaxed_in": "r²SCAN", "starting_structure": "a calculated one from the Alexandria database"}, "ground_state": {"method": "r²SCAN", "program": "dft", "energy_above_hull_meV_per_atom": 72, "magnetic_order": "none"}, "notes_on_the_results": {"notes": ["The remaining notes are on the crystal's structure and ground state.", "The crystal lies 72 meV per atom above another structure of this formula, one built by analogy with a form of NaBS₂, in space group R3c."]}, "run_times": {"this_property": ["r²SCAN single point with band energies, 2 runs (8 atoms, 75 k-points): 11 s (bands at 2 k-points) and 20 s (bands at 112 k-points) on 4 vCPUs (AMD EPYC).", "r²SCAN single point with band energies, 4 runs (8 atoms, 75 k-points): from 11 s (bands at 320 k-points) to 14 s (bands at 255 k-points) on 16 vCPUs (AMD EPYC), summing to 52 s.", "BoltzTraP2, band interpolation and Boltzmann transport (8 atoms, 4 bands, 617 irreducible k-points): 7 s on 4 vCPUs (AMD EPYC).", "Together these used 16 vCPU-minutes."]}}